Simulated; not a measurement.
{"subject": "A step of wet etching: the Ga–O bond of Ga(OH)₂(H₂O)–OSi(OH)₃, attacked in water by HCl, with 3 further water molecules", "context": "The cluster is a free molecule that stands for one site of a silicate of Ga, with no lattice to hold it. A metal starts with at most four neighbours here, fewer than it has in many solids, and so may react far more easily than its film. Its levels include its uptake of water, which is taken to be fast, so they aren't like for like with a nonmetal's. It can take up only the case's own few waters, which it shares with any second metal, so it may still have too few. The etchant is met in hydrochloric acid and the SC-2 clean. Clusters and etchants are crossed systematically, so this needn't be a workable etch, and one step's rate isn't a film's etch rate.", "cluster_smiles": "O[Si](O)(O)[O:2][Ga:1]([OH])([OH])<-[OH2]", "etchant_smiles": "[ClH:3]", "numbered_atoms": "1 is the centre, 2 leaves it, and 3 or an atom like it attacks. Protons on N, O, S and halogens are free to move, so the names are of the starting forms.", "total_charge": 0, "method": {"search": "A learned potential (OrbMol-v2), with a correction for the solvent that we fitted to DFT, searched at random for the complexes, intermediates and saddles, with protons passing directly or by way of the other molecules. It kept only paths on which the named etchant breaks the named bond, though a water may bind the centre too, and which leave the cluster's other bonds whole. So an attack by another of the molecules, on another bond or on a capping group may be faster. It also left out structures with a further bridge to a metal, which can be much lower. Most of that search ran on a quicker network that we taught to copy the potential, which then refined the lowest. A second search tried more of the waters on each metal, and other ways of sharing them and their protons, at the minima and saddles of the likelier paths, and a third did so again at those that then seemed to decide the barrier. DFT converged those that seemed clearly lower, and ωB97M-V chose among them. B3LYP-D4 binds each of a metal's ligands about 10 kJ/mol more weakly than ωB97M-V. That, and its liking for H₃O⁺, were then allowed for in choosing those forms, the paths and the side wells. All structures are closed shells, so no path by way of radicals, or of the solid's own electrons and holes, was searched.", "structures_and_vibrations": "B3LYP-D4 in PySCF, in a C-PCM continuum of water with SMD's radii (but at least 2 Å for metals), then converged the lowest candidates, followed each saddle downhill to both its ends by relaxations in short steps, and gave the vibrations, by differences of its forces. Its basis is def2-SVP on H to F, and def2-TZVP on heavier atoms without the main groups' f functions, with diffuse functions on N, chalcogens and halogens. Every structure, vibration and energy here is from DFT or beyond. ", "energies": "Final energies are single points by PySCF, in the def2-TZVPD basis with density fitting, in SMD's continuum of water at 25 °C, with SMD18's radii for Br and I and at least 2 Å for each metal. Elements past Kr have def2's scalar-relativistic core potentials, and there is no other relativity, no spin–orbit coupling and no counterpoise correction. The second continuum is C-PCM, with 1.2 times the van der Waals radii (1.32 Å for H, and at least 2.4 Å for metals) and no surface tensions. The values in a vacuum are on the same structures. There most ions with two or more negative charges don't bind their last electrons, which only the basis holds in. CCSD(T) is a composite estimate of its basis limit in a vacuum, with ωB97M-V's solvation energy added: Hartree–Fock in quadruple zeta, MP2's correlation extrapolated from triple and quadruple zeta (both by PySCF), and Psi4's DLPNO-CCSD(T) less its local MP2 in triple zeta, with its normal cut-offs, but for a tight one on pairs and looser ones on triples. The bases are jun-cc-pV(n+d)Z for H, B to F and Al to Cl, cc-pwCVnZ for the d block, and aug-cc-pwCVnZ less its highest diffuse shell for the heavier p block, with core potentials from Cu on. The d block's outer cores and the heavier p block's d shells are correlated, and other cores are frozen. On 14 small reactions of ours, the local approximation was 0.014 eV (0.6% of their mean size) from canonical CCSD(T) on average, and at most 0.04 eV (3%), and bound every complex a little too weakly.", "charges_and_bond_orders": "Charges, Wiberg's bond orders (both in intrinsic atomic orbitals) and frontier levels are ωB97M-V's in SMD. Atoms are numbered by their lines in that point's own structure, and angles are in degrees.", "free_energies": "A free energy adds to each method's energy the zero-point and thermal terms of a rigid rotor and harmonic oscillator, with Grimme's free-rotor entropy for soft modes, at 1 mol/L. Each state is the lowest arrangement that was found for it, with no symmetry number or entropy of conformers, so values are for one bond. Changes of conformer and of hydrogen bonds, the moves of protons away from an intermediate's centre or within the reactants' and products' complexes, and a metal's uptake of water are all taken to be fast.", "barriers_and_rates": "The barrier is the largest rise in free energy along the path, from the separate reactants, their complex, or any intermediate that is reached before that rise's top. B3LYP-D4, with estimated thermal terms, judges which minima off the path are so reached. But where such a minimum seemed deep enough to raise the barrier, and its way in lay within about 30 kJ/mol of that top, ωB97M-V at 25 °C settles it for all methods. Every method's barrier is along the path that is lowest by ωB97M-V, which needn't be its own lowest. Rates are Eyring's, with no tunnelling or recrossing. The continuum is that of pure water at 25 °C at every temperature, which is a rough stand-in for a hot or concentrated bath, and its own entropy is counted in the energy. Bringing molecules together costs a gas's entropy here, so a barrier from the separate reactants probably grows too fast with temperature, by roughly 15 kJ/mol in 100 K, and these rates give no reliable activation energy."}, "known_errors": "These calculations missed their check against measurements, in every method. On 31 measured rates of molecules in water, ωB97M-V's barriers are 13 kJ/mol (17%) off on average, which is over a hundredfold in rate. It orders 49 of 53 clearly different pairs of molecules' rates rightly, but its differences are about as far off as the measured ones are large. Against 19 etch rates of Si, Ge and their compounds, each taken as one site's barrier, it's 27 kJ/mol (30%) off, and orders only 16 of 21 clear pairs rightly, so it doesn't predict selectivities. Its 22 activation energies are 30 kJ/mol (51%) too low on average. No molecule tested an oxidation, fluoride's attack on Si, or any bond of Si or Ge but Si–O, and nothing tested HfO₂, ZrO₂, a low-k film or any III–V compound but AlN. For metals, ωB97M-V's barriers are 15 kJ/mol (29%) too low on average for eight exchanges on dissolved Al and Ga. Against nine etch rates of metals' oxides they are 44 (54%) too low, and order only 8 of 14 clear pairs rightly. In our own tests, three new searches in place of the one, with an earlier and less thorough way of following them up, moved 102 barriers by 4 kJ/mol (6%) on average, 13 of them by over 10, and by at most 26. Converging and vibrating the structures again in a triple-zeta basis on every atom moved 21 smaller cases' barriers by 1.2 kJ/mol (1.4%) on average, and by at most 4. The forces leave out the grid's response. Adding it, on a finer grid, moved 34 structures' free energies by 0.3 kJ/mol on average (0.4% of a typical barrier), and by at most 3.", "separate_reactants": {"about": "The zero of every level is the cluster alone at 1 mol/L, and the etchant together with its waters at 1 mol/L, each in the continuum. That leaves out the coming together of Cl⁻ and H₃O⁺ from a dilute bath, whose free energy is +22 kJ/mol by ωB97M-V at 1 mol/L, from three waters round each. Its metal has taken up no more water there, so the other levels include any that it then binds.", "cluster": {"centre": "Ga6", "centre's_charge": 1.41, "centre's_neighbours": [{"atoms": "Ga6–O5", "group": "O(Si), which leaves", "length_ang": 1.839, "bond_order": 0.61, "charge": -1.03, "hydrogen_bonds_accepted": 0}, {"atoms": "Ga6–O7", "group": "OH", "length_ang": 1.827, "bond_order": 0.72, "charge": -0.93, "hydrogen_bonds_accepted": 0, "angle_from_the_leaving_atom": 117}, {"atoms": "Ga6–O8", "group": "OH", "length_ang": 1.824, "bond_order": 0.72, "charge": -0.93, "hydrogen_bonds_accepted": 0, "angle_from_the_leaving_atom": 110}, {"atoms": "Ga6–O9", "group": "OH₂", "length_ang": 2.008, "bond_order": 0.38, "charge": -0.69, "hydrogen_bonds_accepted": 0, "angle_from_the_leaving_atom": 99}], "highest_filled_eV": -11.0, "lowest_empty_eV": 0.36}, "etchant_with_its_waters": {"molecules": "Cl⁻ + H₃O⁺ + 2 H₂O", "highest_filled_eV": -9.665}}, "mechanism": "binding first: the metal takes a new group, beside its waters or in place of one, and the bond breaks afterwards", "lowest_path_found": [{"point": "the reactants' complex", "molecules": "GaSiH₁₂O₉⁺ + Cl⁻ + H₂O", "free_energy_at_25_C_kJ_per_mol": {"ωB97M-V": -38.7, "PBE0-D3(BJ)": -23.5, "r²SCAN-D4": -35.6, "LC-ωPBE-D3(BJ)": -26.9, "ωB97M-V in C-PCM": -46.4}, "energy_without_thermal_terms_by_ωB97M-V_kJ_per_mol": -103.4, "centre": "Ga6", "centre's_charge": 1.31, "centre's_neighbours": [{"atoms": "Ga6–O5", "group": "O(Si), which leaves", "length_ang": 1.871, "bond_order": 0.57, "charge": -1.03, "hydrogen_bonds_accepted": 0}, {"atoms": "Ga6–O7", "group": "OH₂", "length_ang": 2.08, "bond_order": 0.34, "charge": -0.69, "hydrogen_bonds_accepted": 0, "angle_from_the_leaving_atom": 91}, {"atoms": "Ga6–O8", "group": "OH", "length_ang": 1.869, "bond_order": 0.65, "charge": -0.95, "hydrogen_bonds_accepted": 0, "angle_from_the_leaving_atom": 176}, {"atoms": "Ga6–O9", "group": "OH₂", "length_ang": 2.045, "bond_order": 0.36, "charge": -0.7, "hydrogen_bonds_accepted": 0, "angle_from_the_leaving_atom": 89}, {"atoms": "Ga6–O11", "group": "OH₂", "length_ang": 2.11, "bond_order": 0.33, "charge": -0.69, "hydrogen_bonds_accepted": 0, "angle_from_the_leaving_atom": 91}, {"atoms": "Ga6–O13", "group": "OH₂", "length_ang": 2.122, "bond_order": 0.31, "charge": -0.68, "hydrogen_bonds_accepted": 0, "angle_from_the_leaving_atom": 87}]}, {"point": "saddle 1", "what": "Between the two ends of its descents, Ga6–Cl10 forms.", "unstable_mode_per_cm": "76i", "that_mode_mostly_changes": ["Ga6–Cl10"], "free_energy_at_25_C_kJ_per_mol": {"ωB97M-V": -25.7, "PBE0-D3(BJ)": -23.4, "r²SCAN-D4": -23.7, "LC-ωPBE-D3(BJ)": -20.7, "ωB97M-V in C-PCM": -31.7}, "energy_without_thermal_terms_by_ωB97M-V_kJ_per_mol": -89.1, "centre": "Ga6", "centre's_charge": 1.32, "centre's_neighbours": [{"atoms": "Ga6–O5", "group": "O(Si), which leaves", "length_ang": 1.821, "bond_order": 0.64, "charge": -1.01, "hydrogen_bonds_accepted": 0}, {"atoms": "Ga6–O7", "group": "OH₂", "length_ang": 1.96, "bond_order": 0.42, "charge": -0.7, "hydrogen_bonds_accepted": 0, "angle_from_the_leaving_atom": 110}, {"atoms": "Ga6–O8", "group": "OH", "length_ang": 1.819, "bond_order": 0.74, "charge": -0.92, "hydrogen_bonds_accepted": 0, "angle_from_the_leaving_atom": 126}, {"atoms": "Ga6–O9", "group": "OH₂", "length_ang": 1.941, "bond_order": 0.45, "charge": -0.72, "hydrogen_bonds_accepted": 0, "angle_from_the_leaving_atom": 99}, {"atoms": "Ga6–Cl10", "group": "Cl", "length_ang": 2.949, "bond_order": 0.25, "charge": -0.69, "hydrogen_bonds_accepted": 1, "angle_from_the_leaving_atom": 91}]}, {"point": "intermediate 1", "what": "an intermediate with the bond whole, and a new group other than water on the metal", "molecules": "GaSiH₆O₆Cl + 4 H₂O", "free_energy_at_25_C_kJ_per_mol": {"ωB97M-V": -50.5, "PBE0-D3(BJ)": -55.2, "r²SCAN-D4": -52.3, "LC-ωPBE-D3(BJ)": -49.8, "ωB97M-V in C-PCM": -59.5}, "energy_without_thermal_terms_by_ωB97M-V_kJ_per_mol": -120.7, "centre": "Ga6", "centre's_charge": 1.24, "centre's_neighbours": [{"atoms": "Ga6–O5", "group": "O(Si), which leaves", "length_ang": 1.828, "bond_order": 0.63, "charge": -1.02, "hydrogen_bonds_accepted": 0}, {"atoms": "Ga6–O8", "group": "OH", "length_ang": 1.838, "bond_order": 0.67, "charge": -0.88, "hydrogen_bonds_accepted": 1, "angle_from_the_leaving_atom": 109}, {"atoms": "Ga6–O9", "group": "OH₂", "length_ang": 1.937, "bond_order": 0.46, "charge": -0.73, "hydrogen_bonds_accepted": 0, "angle_from_the_leaving_atom": 107}, {"atoms": "Ga6–Cl10", "group": "Cl", "length_ang": 2.203, "bond_order": 0.85, "charge": -0.42, "hydrogen_bonds_accepted": 0, "angle_from_the_leaving_atom": 112}]}, {"point": "saddle 2", "what": "Between the two ends of its descents, H17 moves from O9 to O5.", "unstable_mode_per_cm": "542i", "that_mode_mostly_changes": ["O9–H17", "O5–H17"], "free_energy_at_25_C_kJ_per_mol": {"ωB97M-V": -26.2, "PBE0-D3(BJ)": -35.2, "r²SCAN-D4": -34.8, "LC-ωPBE-D3(BJ)": -28.6, "ωB97M-V in C-PCM": -32.2}, "energy_without_thermal_terms_by_ωB97M-V_kJ_per_mol": -84.3, "note": "By ωB97M-V, with the thermal terms, it lies under a neighbouring minimum, and so is no barrier from that side.", "centre": "Ga6", "centre's_charge": 1.23, "centre's_neighbours": [{"atoms": "Ga6–O5", "group": "OH(Si), which leaves", "length_ang": 1.914, "bond_order": 0.48, "charge": -0.91, "hydrogen_bonds_accepted": 0}, {"atoms": "Ga6–O7", "group": "OH", "length_ang": 1.841, "bond_order": 0.66, "charge": -0.87, "hydrogen_bonds_accepted": 1, "angle_from_the_leaving_atom": 105}, {"atoms": "Ga6–O8", "group": "OH", "length_ang": 1.858, "bond_order": 0.61, "charge": -0.85, "hydrogen_bonds_accepted": 2, "angle_from_the_leaving_atom": 101}, {"atoms": "Ga6–Cl10", "group": "Cl", "length_ang": 2.207, "bond_order": 0.85, "charge": -0.42, "hydrogen_bonds_accepted": 0, "angle_from_the_leaving_atom": 108}], "other_changing_bonds": [{"atoms": "O5–H17", "length_ang": 1.198, "bond_order": 0.42}, {"atoms": "O9–H17", "length_ang": 1.221, "bond_order": 0.41}]}, {"point": "intermediate 2", "what": "an intermediate with the bond whole, and a new group other than water on the metal", "molecules": "GaSiH₆O₆Cl + 4 H₂O", "free_energy_at_25_C_kJ_per_mol": {"ωB97M-V": -25.7, "PBE0-D3(BJ)": -32.8, "r²SCAN-D4": -30.6, "LC-ωPBE-D3(BJ)": -26.4, "ωB97M-V in C-PCM": -34.7}, "energy_without_thermal_terms_by_ωB97M-V_kJ_per_mol": -89.9, "centre": "Ga6", "centre's_charge": 1.24, "centre's_neighbours": [{"atoms": "Ga6–O5", "group": "OH(Si), which leaves", "length_ang": 1.947, "bond_order": 0.43, "charge": -0.86, "hydrogen_bonds_accepted": 0}, {"atoms": "Ga6–O7", "group": "OH", "length_ang": 1.835, "bond_order": 0.68, "charge": -0.87, "hydrogen_bonds_accepted": 1, "angle_from_the_leaving_atom": 106}, {"atoms": "Ga6–O8", "group": "OH", "length_ang": 1.85, "bond_order": 0.62, "charge": -0.85, "hydrogen_bonds_accepted": 2, "angle_from_the_leaving_atom": 98}, {"atoms": "Ga6–Cl10", "group": "Cl", "length_ang": 2.199, "bond_order": 0.86, "charge": -0.41, "hydrogen_bonds_accepted": 0, "angle_from_the_leaving_atom": 107}]}, {"point": "saddle 3", "what": "Between the two ends of its descents, Ga6–O5 breaks.", "unstable_mode_per_cm": "106i", "that_mode_mostly_changes": ["O5–Ga6"], "free_energy_at_25_C_kJ_per_mol": {"ωB97M-V": -20.3, "PBE0-D3(BJ)": -20.8, "r²SCAN-D4": -21.9, "LC-ωPBE-D3(BJ)": -18.5, "ωB97M-V in C-PCM": -29.7}, "energy_without_thermal_terms_by_ωB97M-V_kJ_per_mol": -80.2, "centre": "Ga6", "centre's_charge": 1.23, "centre's_neighbours": [{"atoms": "Ga6–O5", "group": "OH(Si), which leaves", "length_ang": 2.902, "bond_order": 0.08, "charge": -0.88, "hydrogen_bonds_accepted": 0}, {"atoms": "Ga6–O7", "group": "OH₂", "length_ang": 1.939, "bond_order": 0.46, "charge": -0.71, "hydrogen_bonds_accepted": 0, "angle_from_the_leaving_atom": 70}, {"atoms": "Ga6–O8", "group": "OH", "length_ang": 1.85, "bond_order": 0.63, "charge": -0.83, "hydrogen_bonds_accepted": 2, "angle_from_the_leaving_atom": 76}, {"atoms": "Ga6–O9", "group": "OH", "length_ang": 1.838, "bond_order": 0.67, "charge": -0.87, "hydrogen_bonds_accepted": 1, "angle_from_the_leaving_atom": 75}, {"atoms": "Ga6–Cl10", "group": "Cl", "length_ang": 2.234, "bond_order": 0.81, "charge": -0.45, "hydrogen_bonds_accepted": 0, "angle_from_the_leaving_atom": 171}], "other_imaginary_modes_counted_as_real_per_cm": ["32i"]}, {"point": "the products' complex", "molecules": "SiH₄O₄ + GaH₄O₃Cl + 3 H₂O", "free_energy_at_25_C_kJ_per_mol": {"ωB97M-V": -39.8, "PBE0-D3(BJ)": -45.3, "r²SCAN-D4": -44.2, "LC-ωPBE-D3(BJ)": -39.2, "ωB97M-V in C-PCM": -44.7}, "energy_without_thermal_terms_by_ωB97M-V_kJ_per_mol": -110.5, "centre": "Ga6", "centre's_charge": 1.24, "centre's_neighbours": [{"atoms": "Ga6–O5", "group": "OH(Si), which leaves", "length_ang": 4.136, "bond_order": 0, "charge": -0.91, "hydrogen_bonds_accepted": 1}, {"atoms": "Ga6–O7", "group": "OH₂", "length_ang": 1.919, "bond_order": 0.48, "charge": -0.72, "hydrogen_bonds_accepted": 0}, {"atoms": "Ga6–O8", "group": "OH", "length_ang": 1.844, "bond_order": 0.66, "charge": -0.88, "hydrogen_bonds_accepted": 1}, {"atoms": "Ga6–O9", "group": "OH", "length_ang": 1.859, "bond_order": 0.61, "charge": -0.85, "hydrogen_bonds_accepted": 2}, {"atoms": "Ga6–Cl10", "group": "Cl", "length_ang": 2.203, "bond_order": 0.86, "charge": -0.41, "hydrogen_bonds_accepted": 0}]}], "barrier": {"at_25_C_kJ_per_mol": {"ωB97M-V": 30.2, "PBE0-D3(BJ)": 34.3, "r²SCAN-D4": 30.4, "LC-ωPBE-D3(BJ)": 31.4, "ωB97M-V in C-PCM": 29.8}, "range_over_the_methods_kJ_per_mol": 4.5, "that_range_as_percent_of_ωB97M-V's_barrier": 15, "by_ωB97M-V_it_runs": "from intermediate 1 to saddle 3", "its_parts_by_ωB97M-V_kJ_per_mol": {"energy_in_a_vacuum": 56.6, "the_continuum": -16.1, "zero_point_energy": -8.1, "thermal_enthalpy": 0.5, "minus_T_times_entropy": -2.7}, "the_same_rise_by_the_structures'_B3LYP-D4_kJ_per_mol": 39.9}, "rates": [{"celsius": 25, "barrier_by_ωB97M-V_kJ_per_mol": 30.2, "log10_of_the_rate_per_second_with_1_mol_per_L_of_etchant_with_its_parts_together": {"ωB97M-V": 7.5, "PBE0-D3(BJ)": 6.8, "r²SCAN-D4": 7.5, "LC-ωPBE-D3(BJ)": 7.3, "ωB97M-V in C-PCM": 7.6}}, {"celsius": 80, "barrier_by_ωB97M-V_kJ_per_mol": 30.0, "log10_of_the_rate_per_second_with_1_mol_per_L_of_etchant_with_its_parts_together": {"ωB97M-V": 8.4, "PBE0-D3(BJ)": 7.8, "r²SCAN-D4": 8.4, "LC-ωPBE-D3(BJ)": 8.3, "ωB97M-V in C-PCM": 8.5}}], "net_reaction": {"about": "That bond's reaction with the neutral reagent, between separate molecules in the continuum with no explicit water, each at 1 mol/L but for water, which is pure. Against eight measured equilibria, ωB97M-V's net reactions are 28 kJ/mol (109%) too favourable for the four in which HF replaces a borate's OH, and 6 (47%) off on average for the rest.", "smiles": "Cl + O[Si](O)(O)[O][Ga]([OH])([OH])<-[OH2] >> O[Si](O)(O)O + [OH][Ga]([OH])(<-[OH2])[Cl]", "free_energy_at_25_C_kJ_per_mol": {"ωB97M-V": -53.7, "PBE0-D3(BJ)": -55.8, "r²SCAN-D4": -52.5, "LC-ωPBE-D3(BJ)": -51.0, "CCSD(T)": -52.5, "ωB97M-V in C-PCM": -45.1}, "energy_without_thermal_terms_by_ωB97M-V_kJ_per_mol": -45.4}, "starts_in_the_search": 11434, "series": ["M(OH)₂(H₂O)–OSi(OH)₃, in which what changes is the element M", "Ga(OH)₂(H₂O)–OSi(OH)₃ with each etchant"], "structures_ang": {"the separate cluster": ["O 2.175 2.097 0.348", "Si 1.292 0.785 0.771", "O 1.664 0.654 2.360", "O 1.770 -0.565 -0.073", "O -0.274 0.920 0.463", "Ga -1.566 0.011 -0.479", "O -2.852 -0.854 0.489", "O -2.176 1.030 -1.864", "O -0.407 -1.412 -1.295", "H 2.099 2.431 -0.558", "H 1.258 -0.062 2.871", "H 2.695 -0.855 -0.067", "H -2.488 -1.242 1.300", "H -3.017 0.698 -2.213", "H 0.519 -1.312 -0.933", "H -0.692 -2.325 -1.120"], "the reactants' complex": ["O -2.360 1.293 -2.271", "Si -1.909 0.717 -0.796", "O -1.958 2.037 0.211", "O -3.025 -0.411 -0.387", "O -0.417 0.167 -0.721", "Ga 1.206 0.384 0.185", "O 0.394 -0.426 1.920", "O 2.887 0.555 0.983", "O 1.797 -1.437 -0.533", "Cl -1.941 -2.404 1.726", "O 0.612 2.293 0.858", "O -0.152 -3.194 -0.709", "O 1.934 1.295 -1.587", "H -2.594 0.650 -2.957", "H -2.744 2.601 0.250", "H -2.747 -1.064 0.301", "H -0.350 -1.085 1.841", "H 3.020 1.436 1.358", "H 2.527 -1.830 -0.029", "H 1.071 -2.135 -0.590", "H 1.243 1.734 -2.111", "H -0.368 2.398 0.744", "H 0.795 2.435 1.801", "H -0.749 -3.027 0.060", "H 1.062 -0.831 2.497", "H 0.140 -4.113 -0.608", "H 2.625 1.962 -1.438"], "saddle 1": ["O 3.943 0.618 0.043", "Si 2.430 0.953 0.583", "O 2.200 -0.062 1.871", "O 2.410 2.525 1.045", "O 1.294 0.608 -0.493", "Ga -0.486 0.801 -0.824", "O -1.522 0.427 0.797", "O -1.227 1.899 -2.071", "O -0.823 -0.902 -1.694", "Cl -0.566 3.290 0.756", "O -0.167 -1.352 2.097", "O -0.239 -2.926 -0.155", "O -3.289 -1.201 -2.583", "H 4.333 1.209 -0.618", "H 2.774 0.028 2.646", "H 1.508 2.929 1.035", "H -1.516 1.271 1.300", "H -1.236 2.802 -1.718", "H -0.589 -1.714 -1.137", "H -1.760 -1.020 -2.038", "H -3.863 -0.513 -2.210", "H -0.397 -1.620 3.000", "H 0.728 -0.928 2.139", "H 0.640 -3.294 -0.333", "H -1.071 -0.274 1.383", "H -0.165 -2.481 0.722", "H -3.345 -1.073 -3.544"], "intermediate 1": ["O -1.055 -2.151 1.556", "Si 0.141 -1.014 1.688", "O 1.276 -1.392 0.572", "O 0.884 -1.109 3.151", "O -0.540 0.424 1.487", "Ga -1.399 1.423 0.220", "O 1.846 1.726 -1.634", "O -0.273 2.754 -0.363", "O -1.769 0.254 -1.280", "Cl -3.367 2.113 0.929", "O -3.018 -1.841 -0.359", "O 0.525 -0.652 -2.068", "O 3.234 0.385 0.302", "H -0.819 -3.083 1.685", "H 1.080 2.195 -1.199", "H 0.399 -0.797 3.931", "H 1.058 0.179 -2.077", "H -0.734 3.444 -0.865", "H -2.315 -0.549 -0.991", "H -2.397 -2.023 0.387", "H 2.235 2.353 -2.261", "H -3.864 -1.618 0.059", "H 2.068 -0.785 0.506", "H 0.796 -1.084 -1.229", "H -0.898 -0.116 -1.669", "H 4.068 0.040 -0.051", "H 2.841 0.925 -0.429"], "saddle 2": ["O -2.634 0.261 -1.077", "Si -1.707 1.314 -0.254", "O -2.252 2.800 -0.662", "O -1.756 1.188 1.363", "O -0.131 1.076 -0.744", "Ga 0.601 -0.299 -1.857", "O 2.108 -0.871 -0.968", "O -0.806 -1.513 -1.883", "O 1.630 2.167 0.501", "Cl 1.034 0.568 -3.839", "O 2.280 -0.117 1.556", "O -0.323 -0.816 2.320", "O -0.921 -2.811 0.517", "H -2.147 -0.518 -1.456", "H -2.051 3.546 -0.078", "H -1.223 0.440 1.774", "H 0.718 1.658 -0.132", "H 2.401 -1.746 -1.266", "H 1.288 2.834 1.119", "H 1.981 1.398 1.054", "H -0.870 -2.034 -2.698", "H -0.911 -2.393 -0.380", "H 3.124 -0.327 1.982", "H 0.620 -0.602 2.142", "H -0.535 -1.554 1.696", "H -1.827 -3.133 0.635", "H 2.307 -0.517 0.638"], "intermediate 2": ["O -2.279 2.784 -0.295", "Si -1.755 1.253 -0.101", "O -1.784 1.011 1.494", "O -2.621 0.226 -1.012", "O -0.163 1.087 -0.634", "Ga 0.650 -0.208 -1.838", "O 2.136 -0.850 -0.973", "O -0.744 -1.423 -1.909", "O 1.601 2.254 0.697", "Cl 1.060 0.824 -3.735", "O 2.231 -0.179 1.612", "O -0.328 -1.015 2.301", "O -0.869 -2.912 0.383", "H -2.480 3.098 -1.189", "H -1.244 0.235 1.850", "H -2.104 -0.511 -1.435", "H 0.564 1.627 -0.083", "H 2.960 -0.605 -1.423", "H 1.238 2.866 1.358", "H 1.945 1.471 1.203", "H -0.800 -1.909 -2.747", "H -0.850 -2.422 -0.477", "H 3.042 -0.479 2.049", "H 0.607 -0.756 2.132", "H -0.517 -1.727 1.640", "H -1.778 -3.239 0.465", "H 2.280 -0.501 0.668"], "saddle 3": ["O 1.873 -0.670 0.972", "Si 2.057 0.504 -0.138", "O 2.566 1.935 0.456", "O 3.204 -0.026 -1.181", "O 0.567 0.656 -0.826", "Ga -1.907 0.111 0.590", "O -2.151 -0.150 -1.316", "O -0.720 -1.157 1.228", "O -1.539 1.881 0.920", "Cl -3.942 -0.365 1.378", "O 0.649 3.007 1.985", "O -0.102 -3.227 -0.443", "O -0.559 -1.660 -2.564", "H 0.921 -0.893 1.168", "H 1.910 2.395 1.051", "H 3.668 0.620 -1.733", "H -1.486 -0.765 -1.839", "H -0.985 -1.481 2.103", "H -2.329 2.352 1.227", "H 0.378 1.434 -1.369", "H -3.052 -0.401 -1.580", "H -0.176 2.570 1.637", "H 0.721 2.717 2.907", "H 0.829 -3.434 -0.271", "H -0.332 -2.520 0.211", "H -0.300 -2.304 -1.846", "H 0.237 -1.129 -2.727"], "the products' complex": ["O 1.601 2.099 0.039", "Si 2.339 0.701 -0.376", "O 3.799 1.022 -1.040", "O 2.688 -0.244 0.905", "O 1.380 -0.132 -1.427", "Ga -1.056 0.056 1.911", "O -1.533 -1.431 0.796", "O 0.590 -0.488 2.537", "O -0.935 1.549 0.809", "Cl -2.625 0.277 3.442", "O -1.086 0.918 -1.803", "O 0.463 -2.525 -0.434", "O -3.087 -0.834 -1.204", "H 0.668 2.014 0.368", "H 3.829 1.447 -1.909", "H 1.935 -0.382 1.547", "H -0.737 -1.897 0.361", "H 0.829 -0.047 3.366", "H -1.463 2.300 1.119", "H 0.507 0.271 -1.680", "H -2.186 -1.232 0.044", "H -1.125 1.263 -0.871", "H -1.175 1.691 -2.381", "H 0.888 -1.726 -0.831", "H 1.127 -2.894 0.169", "H -3.187 -1.570 -1.828", "H -2.453 -0.207 -1.630"]}, "run_times": ["search by a learned potential (OrbMol-v2) plus a model of solvation (27 atoms): 526 s on 32 vCPUs (AMD EPYC).", "convergence of saddles, with the descents to their ends, by B3LYP-D4 in C-PCM water, in PySCF, 3 runs (27 atoms): 475 to 901 s each on 16 vCPUs (AMD EPYC, Intel Xeon).", "relaxation of the lowest candidates by B3LYP-D4 in C-PCM water, in PySCF, 5 runs (27 atoms): 160 to 655 s each on 16 vCPUs (AMD EPYC, Intel Xeon).", "search by a learned potential (OrbMol-v2) plus a model of solvation, 6 runs (11 to 27 atoms): 124 to 1,491 s each on 16 vCPUs (AMD EPYC, Intel Xeon).", "vibrations by B3LYP-D4 in C-PCM water, in PySCF, 8 runs (27 atoms): 646 to 1,121 s each on 32 vCPUs (AMD EPYC, Intel Xeon).", "def2-TZVPD single points in PySCF, in four functionals in SMD water, and in ωB97M-V also in C-PCM and a vacuum, 8 runs (27 atoms): 697 to 1,250 s each on 8 vCPUs (AMD EPYC, Intel Xeon).", "relaxation of the lowest candidates by B3LYP-D4 in C-PCM water, in PySCF (16 atoms): 218 s on 8 vCPUs (AMD EPYC).", "vibrations by B3LYP-D4 in C-PCM water, in PySCF (16 atoms): 233 s on 16 vCPUs (AMD EPYC).", "relaxation of the lowest candidates by B3LYP-D4 in C-PCM water, in PySCF, 4 runs (2 to 11 atoms): 16 to 324 s each on 4 vCPUs (AMD EPYC).", "vibrations by B3LYP-D4 in C-PCM water, in PySCF, 4 runs (2 to 11 atoms): 7 to 170 s each on 4 vCPUs (AMD EPYC).", "search by a learned potential (OrbMol-v2) plus a model of solvation, 3 runs (2 to 9 atoms): 9 to 285 s each on 4 vCPUs (AMD EPYC).", "def2-TZVPD single points in PySCF, in four functionals in SMD water, and in ωB97M-V also in C-PCM and a vacuum, 5 runs (2 to 16 atoms): 9 to 348 s each on 4 vCPUs (AMD EPYC, Intel Xeon)."]}